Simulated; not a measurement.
{"formula": "V2(PO4)3", "space_group": "P-1", "property": "band gap", "method": {"name": "HSE06, without phonons or spin–orbit coupling", "program": "dft", "known_error": "In our tests on seven magnetic oxides of Ti or V, HSE06's gap was 0.9 to 2.2 eV wider than the measured one."}, "notes": ["The least direct gap is taken within one spin.", "HSE06 can hold up moments and open a false gap in a compound that is really a metal, as many with one d electron or a mixed valence are.", "Coordinates of k are in the reciprocal axes of the conventional cell.", "The remaining notes are on the crystal's structure and ground state.", "r²SCAN+U can choose the wrong magnetic order, or give one to a crystal that really has none.", "A U can give moments to a compound with one d electron that really has none, as it does the metal SrVO₃, and VO₂, whose ions really pair."], "caution": "The crystal's structure or ground state is in some doubt; see the notes after the results.", "structure": {"cell": {"a": 8.286, "b": 8.318, "c": 8.601, "alpha": 61.39, "beta": 61.51, "gamma": 60.27}, "sites": [["V", "2i", 0.1398, 0.1332, 0.0838], ["V", "2i", 0.354, 0.3627, 0.4272], ["P", "2i", 0.0235, 0.4673, 0.2538], ["P", "2i", 0.2489, 0.9702, 0.7509], ["P", "2i", 0.4685, 0.7507, 0.2512], ["O", "2i", 0.0088, 0.3637, 0.9224], ["O", "2i", 0.0917, 0.9044, 0.7714], ["O", "2i", 0.0992, 0.2741, 0.2171], ["O", "2i", 0.1618, 0.5298, 0.5807], ["O", "2i", 0.1871, 0.4676, 0.2918], ["O", "2i", 0.1932, 0.992, 0.9402], ["O", "2i", 0.2315, 0.1653, 0.5984], ["O", "2i", 0.2684, 0.9107, 0.235], ["O", "2i", 0.3736, 0.1846, 0.9252], ["O", "2i", 0.4476, 0.813, 0.716], ["O", "2i", 0.4763, 0.5585, 0.265], ["O", "2i", 0.4882, 0.7436, 0.4227]], "relaxed_in": "r²SCAN+U (U = 1 eV on V)", "starting_structure": "a calculated one from the Alexandria database"}, "values": {"band_gap_eV": 2.06, "gap_type": "indirect, but nearly direct", "valence_top_at": "zone-boundary point k = (0.5, 0.5, 0)", "conduction_bottom_at": "zone-boundary point k = (0, 0, 0.5)", "least_direct_gap_eV": 2.08, "least_direct_gap_at": "zone-boundary point k = (0, 0, 0.5)", "sizes_of_the_largest_moments_within_atomic_spheres_μB": {"V": 0.79}}, "ground_state": {"method": "r²SCAN+U", "program": "dft", "energy_above_hull_meV_per_atom": 25, "band_gap_eV": 0.75, "magnetic_order": "ferromagnetic", "kind_of_order_is_decided_in_this_method": false}, "notes_on_the_results": {"notes": ["Both edges belong to the majority spin.", "The remaining notes are on the crystal's structure and ground state.", "The magnetic order is undecided, since the lowest states are too close to rank with confidence."]}, "run_times": {"this_property": ["HSE06 single point with band energies (34 atoms, 3×3×3 k-mesh, bands at 13 k-points, spin-polarised): 83 s on 32 vCPUs (AMD EPYC)."]}}